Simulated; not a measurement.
{"formula": "Cu3(TeO3)2Br2", "space_group": "C2/m", "property": "lattice thermal conductivity", "of": {"temperature_K": 300}, "method": {"name": "the phonons' Boltzmann equation with three-phonon, four-phonon and isotope scattering but none by spins, and wave-like tunnelling between branches, on forces from r²SCAN+rVV10", "program": "The DFT code, phono3py 4.13 and FourPhonon 1.3, with our own scripts for the force constants", "known_error": "In our test of r²SCAN+rVV10 near 300 K on 14 crystals of layers or chains, and none of molecules, it was typically a factor of 1.4 from the measured value, and mostly too high. None of those was a metal or a magnet, or held hydrogen."}, "notes": ["The conductivity is a mean over directions, for the perfect lattice as it is at 0 K, whether or not that survives to this temperature.", "The force constants were fitted to the forces in 54 randomly displaced supercells, with Born charges found by perturbation theory with PBEsol+U, on the crystal as relaxed in that, with a U of 7 eV on Cu.", "Across weak bonds the value is the least sure: in three layered crystals, other random supercells moved it by 11 to 24%, and the ratio of the best direction to the worst by up to 37%.", "The forces are those of the antiferromagnetic state that was calculated, at 0 K. Heat that the spins carry is left out, and so is their scattering of phonons. That scattering would lower the lattice's part, above all where the spins are disordered. In our test at 300 K, MnF₂, MnO and MnTe, and NiO and Fe₂O₃ with a U, came out at 0.7 to 1.4 times their measured conductivities, but Cr₂O₃ at 3.4 times.", "The strongest bonds set the cubic forces' share, which says little of a loosely held atom.", "The carriers' medians are weighted by the heat that each mode carries, and that of the free path needn't be the product of the other two. These medians follow whichever modes still carry the heat, so more scattering can raise them.", "The carriers' speed along a direction is only its part that way, and the figures that name no direction are of the mean.", "Branches are counted from the lowest at each wavevector.", "The phonons' mesh has 630 wavevectors, and a listed mode's share of the heat is that of all its equivalent wavevectors together. The modes nearest Γ also stand for the longer waves that the mesh misses, so their shares, and those of the lowest frequencies, depend on the mesh. The four-phonon rates are sampled at random, so the lifetime and share of a mode that is scattered mostly that way can be far off.", "Tunnelling between branches is in the conductivity, and is left out of the shares of the heat and of the medians.", "An element's sites are numbered in the order in which the structure lists them.", "The heat capacity and the diffusivity too are the vibrations' alone.", "Wavevectors q are in the reciprocal axes of the conventional cell.", "The values leave out spin–orbit coupling.", "The remaining notes are on the crystal's structure and ground state.", "r²SCAN binds monovalent Cu in oxides too weakly against divalent Cu and the metal, by about 0.1 eV for each Cu atom in our test against measurement. So it makes Cu₂O unstable against CuO and Cu, though the real one is stable. r²SCAN binds monovalent Cu in halides too weakly against divalent Cu and the metal, by 0.3 to 0.5 eV for each Cu atom in our tests against measurement. So it makes the real CuCl, CuBr and CuI unstable, and halides with less Cu too stable.", "Without a U, the gap in r²SCAN+rVV10 of a compound with moments on an open d shell can be several times too narrow.", "r²SCAN+rVV10 can choose the wrong magnetic order, or give one to a crystal that really has none."], "caution": "Some of these results are doubtful; see the notes after them.", "structure": {"cell": {"a": 9.304, "b": 6.239, "c": 8.133, "beta": 107.83}, "sites": [["Cu", "2a", 0, 0, 0], ["Cu", "4i", 0.4119, 0, 0.1358], ["Te", "4i", 0.1621, 0, 0.7361], ["Br", "4i", 0.2899, 0, 0.3623], ["O", "4i", 0.3611, 0, 0.8715], ["O", "8j", 0.0836, 0.1961, 0.869]], "relaxed_in": "r²SCAN+rVV10", "starting_structure": "a measured one from the Crystallography Open Database"}, "values": {"conductivity_W_per_m_K": 1.9, "conductivity_by_axis_W_per_m_K": {"a": 1.7, "b": 3.6, "c": 0.78}, "principal_conductivities_W_per_m_K": [0.51, 1.7, 3.6], "isotopically_pure_conductivity_W_per_m_K": 1.9, "conductivity_in_100_nm_grains_W_per_m_K": 1.5, "conductivity_by_axis_within_one_100_nm_grain_W_per_m_K": {"a": 1.3, "b": 2.9, "c": 0.56}, "frequency_below_which_heat_is_carried_in_100_nm_grains_cm-1": {"50%": 43, "90%": 176}, "percent_of_heat_by_the_lowest_three_branches_in_100_nm_grains": 61, "lattice_thermal_diffusivity_mm2_per_s": 0.98, "isochoric_heat_capacity_MJ_per_m3_K": 1.96, "heat_carriers": {"median_free_path_nm": 24, "median_speed_km_per_s": 2.2, "median_lifetime_ps": 8.5, "percent_of_heat_capacity_that_carries_half_the_heat": 0.7}, "heat_carriers_along_the_best_direction": {"median_speed_km_per_s": 2.3, "median_lifetime_ps": 5.5, "percent_of_heat_capacity_that_carries_half_the_heat": 0.72}, "heat_carriers_along_the_worst_direction": {"median_speed_km_per_s": 1.3, "median_lifetime_ps": 16, "percent_of_heat_capacity_that_carries_half_the_heat": 0.13}, "frequency_below_which_heat_is_carried_cm-1": {"50%": 37, "90%": 161}, "percent_of_heat_by_frequency_cm-1": {"0 to 25": 25, "25 to 50": 41, "50 to 75": 9, "75 to 100": 7, "100 to 125": 5, "125 to 150": 3, "150 to 175": 3, "175 to 200": 2, "200 to 225": 1, "225 to 250": 1, "over 250": 4}, "percent_of_heat_by_branch": {"1": 17, "2": 26, "3": 26, "4": 4, "5": 1, "6": 0, "7 to 39": 25}, "modes_that_carry_the_most_heat": [{"branch": 3, "at": "q = (0, 1/9, 1/7)", "equivalent_wavevectors": 4, "frequency_cm-1": 36, "speed_km_per_s": 5.5, "lifetime_ps": 16, "percent_of_heat": 4.8}, {"branch": 3, "at": "q = (0, 1/9, 0)", "equivalent_wavevectors": 2, "frequency_cm-1": 35, "speed_km_per_s": 5.5, "lifetime_ps": 17, "percent_of_heat": 3.0}, {"branch": 2, "at": "q = (0, 1/9, 0)", "equivalent_wavevectors": 2, "frequency_cm-1": 15, "speed_km_per_s": 2.5, "lifetime_ps": 74, "percent_of_heat": 2.7}, {"branch": 2, "at": "q = (0, 1/9, 3/7)", "equivalent_wavevectors": 4, "frequency_cm-1": 36, "speed_km_per_s": 5.0, "lifetime_ps": 13, "percent_of_heat": 2.5}, {"branch": 3, "at": "q = (0, 0, 1/7)", "equivalent_wavevectors": 2, "frequency_cm-1": 17, "speed_km_per_s": 3.5, "lifetime_ps": 36, "percent_of_heat": 2.5}, {"branch": 3, "at": "q = (1/5, 1/9, 0)", "equivalent_wavevectors": 4, "frequency_cm-1": 40, "speed_km_per_s": 4.7, "lifetime_ps": 9.6, "percent_of_heat": 2.4}, {"branch": 2, "at": "q = (1/5, 0, 0)", "equivalent_wavevectors": 2, "frequency_cm-1": 15, "speed_km_per_s": 2.2, "lifetime_ps": 62, "percent_of_heat": 2.1}, {"branch": 3, "at": "q = (0, 1/9, 2/7)", "equivalent_wavevectors": 4, "frequency_cm-1": 37, "speed_km_per_s": 4.7, "lifetime_ps": 10, "percent_of_heat": 1.9}], "heat_capacity_weighted_anharmonic_linewidth_percent_of_frequency": 4.7, "cubic_forces_at_classical_thermal_displacements_percent_of_harmonic": 17, "four_phonon_percent_of_heat_carrying_phonons_scattering": 19, "tunnelling_percent_of_conductivity": 12}, "ground_state": {"method": "r²SCAN+rVV10", "program": "dft", "energy_above_hull_meV_per_atom": 6, "magnetic_order": "antiferromagnetic"}, "notes_on_the_results": {"notes": ["The direction of the lowest principal value lies 11° from the normal to a and b.", "The conductivity would be 28% higher without four-phonon scattering, and 2% lower in the relaxation-time approximation.", "Our own correction for the longest sound waves, which phono3py's mesh samples poorly, gives 11% of the conductivity.", "The grains' walls are taken to scatter every phonon. The conductivity in grains includes 0.23 W/(m K) of tunnelling, which was calculated again with the walls' scattering added to the modes' widths. The values by axis within one grain include tunnelling.", "Tunnelling isn't calculated again for the mean values without four-phonon scattering and with one isotope of each element, but is held at 0.23 W/(m K).", "By the fitted force constants, the lowest optical mode at Γ is 48 cm⁻¹, with 74% of its kinetic energy on Br and 17% on Cu (11% on Cu1); and the lowest mode of the waves that double the cell, at q = (0, 0, 1/2), is 8 cm⁻¹, moving the atoms mostly along b, with 42% of its kinetic energy on Te, 27% on Cu (18% on Cu2), 17% on Br and 14% on O. Under 40 cm⁻¹ the fit can be off by tens of cm⁻¹, and can hide a weak instability. A mode can be low because its atoms are heavy, so these shares needn't show which atom is held most loosely.", "At 300 K its phonons are strongly damped. Heat then also shifts their frequencies, which is left out, and can change the value by a third or more.", "In its harmonic spectrum, by frozen waves, a mode at Γ or on the zone's boundary is too soft, beside the calculation's noise, to be sure of its frequency or that it's real."]}, "run_times": {"this_property": ["Drawing of randomly displaced supercells: 2 s on 4 vCPUs (Intel Xeon).", "r²SCAN+rVV10 single point, 58 runs (spin-polarised): from 33 s (78 atoms, 2×2×2 k-mesh) to 2.7 min (130 atoms, 9 k-points) on 16 vCPUs, summing to 65 min.", "PBEsol+U single point, 2 runs (26 atoms, 24 k-points, spin-polarised): 18 to 19 s each on 4 vCPUs (AMD EPYC).", "PBEsol+U search for the lowest filling of the orbitals (26 atoms, 9 k-points, spin-polarised, light settings): 34 s on 4 vCPUs (AMD EPYC).", "PBEsol+U relaxation, 3 runs (26 atoms, spin-polarised): from 13 s (24 k-points, 2 steps) to 29 s (24 k-points, 11 steps) on 16 vCPUs (AMD EPYC), summing to 70 s.", "PBEsol+U single point with band energies, 2 runs (26 atoms, 80 k-points, spin-polarised): 31 s (bands at 31 k-points) and 42 s (bands at 73 k-points) on 16 vCPUs (AMD EPYC).", "PBEsol+U DFPT permittivity and Born charges with their ground state (26 atoms, 48 k-points, further k-points of its own for the field's response, spin-polarised): 1.7 min on 16 vCPUs (AMD EPYC).", "phono3py and FourPhonon, phonon Boltzmann transport with three-phonon scattering and randomly sampled four-phonon processes, after a fit of force constants to given forces (13 atoms, 630 three-phonon q-points): 8.4 min on 16 vCPUs (AMD EPYC).", "Together these used 21 vCPU-hours."]}}